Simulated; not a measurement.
{"formula": "Li3Y2NpSe6", "space_group": "C2/m", "property": "relaxed structure and formation energy", "method": {"name": "r²SCAN", "program": "dft", "known_error": "On compounds of Pa to Cm in our tests, with or without rVV10, it missed over 50 measured formation enthalpies by 0.07 to 0.08 eV per atom and 147 volumes by 2.2% on average."}, "notes": ["A learned potential took the relaxation's first steps, and DFT finished it. No distortion of lower symmetry was looked for, except any that an order of spins or orbitals brings, so the crystal may be unstable against one.", "The values with spin–orbit coupling rest on a further run, with no atom moved and the spins started along c. All the others leave it out. With Pa to Cm we haven't tested the coupling's effect on the formation energy against measurement, and it can differ much between functionals and between programs.", "The hull is built from a list of measured and predicted phases of these elements, in the same method. Most of those were relaxed by a learned potential and then loosely by DFT, which in a few left the potential's cell as it was.", "In our tests the cohesive energies of 22 transition metals missed by 0.4 eV per atom on average, and a compound carries its elements' errors in proportion.", "In our tests the cohesive energies of Th to Cm missed by up to 1 eV per atom.", "A label such as Li1 counts that element's sites, in the structure's order.", "Our list of phases has no other structure of this formula, so none was compared.", "A partly filled 5f shell has several states in r²SCAN, and a calculation can end in one that is up to 0.1 eV per atom above the lowest, with another gap and another ranking of the magnetic orders.", "The moments on neptunium are the spins alone, without the orbital moment, which opposes the spin and is usually as large or larger. The real moments on neptunium, and their order, may be quite different, or they may vanish.", "Neptunium has no stable isotope, so this crystal is radioactive.", "With spin–orbit coupling a gap in r²SCAN is usually too narrow, so it needn't be nearer the real one than the gap without.", "r²SCAN can choose the wrong magnetic order, or give one to a crystal that really has none."], "caution": "Some of these results are doubtful; see the notes after them.", "structure": {"cell": {"a": 7.118, "b": 12.334, "c": 6.904, "beta": 110.07}, "sites": [["Li", "2a", 0, 0, 0], ["Li", "4g", 0, 0.3304, 0], ["Y", "4h", 0, 0.1664, 0.5], ["Np", "2d", 0, 0.5, 0.5], ["Se", "4i", 0.2441, 0, 0.7537], ["Se", "8j", 0.2457, 0.1702, 0.2473]], "relaxed_in": "r²SCAN", "before_relaxation": {"source": "a calculated one from the Alexandria database", "space_group": "C2/m", "cell": {"a": 7.091, "b": 12.273, "c": 6.917, "beta": 109.91}, "sites": [["Li", "2a", 0, 0, 0], ["Li", "4g", 0, 0.3321, 0], ["Y", "4h", 0, 0.1659, 0.5], ["Np", "2d", 0, 0.5, 0.5], ["Se", "4i", 0.2487, 0, 0.7558], ["Se", "8j", 0.2469, 0.1682, 0.2454]]}}, "values": {"formation_energy_eV_per_atom": -1.888, "energy_above_hull_meV_per_atom": 7, "cohesive_energy_eV_per_atom": 4.6, "band_gap_eV": 0.99, "gap_is_direct": false, "least_direct_gap_eV": 1.18, "density_g_per_cm3": 5.31, "volume_Å3_per_atom": 23.72, "magnetic_order": "ferromagnetic", "kind_of_order_is_decided_in_this_method": false, "net_moment_μB_per_formula_unit": 4.0, "formation_energy_with_spin_orbit_eV_per_atom": -1.871, "band_gap_with_spin_orbit_eV": 0.66, "dimensions_of_bonding": 3, "is_polar": false, "nearest_neighbours_Å": {"Li–Se": 2.8, "Y–Se": 2.86, "Np–Se": 2.93}, "neighbours": {"Li1": "6 Se (2 at 2.82 and 4 at 2.89 Å) [LiSe₆ octahedron, angles 87 to 93°]", "Li2": "6 Se (2 at 2.80, 2 at 2.88 and 2 at 2.91 Å) [LiSe₆ octahedron]", "Y": "6 Se (2 at 2.86 and 4 at 2.87 Å) [YSe₆ octahedron]", "Np": "6 Se at 2.93 Å [NpSe₆ octahedron]", "Se1": "3 Li (1 at 2.82 and 2 at 2.91 Å), 2 Y at 2.87 Å and 1 Np at 2.93 Å", "Se2": "3 Li (1 at 2.80, 1 at 2.88 and 1 at 2.89 Å), 2 Y at 2.86 and 2.87 Å and 1 Np at 2.93 Å"}, "lowest_mixture_of_other_formulas": [{"formula": "LiYSe2", "space_group": "R-3m", "share_of_atoms": 0.667, "formation_energy_eV_per_atom": -1.961, "structure_is_from": "the Materials Project"}, {"formula": "Np2Se3", "space_group": "Pnma", "share_of_atoms": 0.208, "formation_energy_eV_per_atom": -1.964, "structure_is_by_analogy": true}, {"formula": "Li2Se", "space_group": "Fm-3m", "share_of_atoms": 0.125, "formation_energy_eV_per_atom": -1.429, "structure_is_from": "the Materials Project"}], "energy_above_that_mixture_meV_per_atom": 7}, "notes_on_the_results": {"notes": ["Through its 6 Se, each Li shares edges with 6 Li, 4 Y and 2 Np, and corners with 4 Y and 2 Np. Through its 6 Se, Y shares edges with 6 Li, 3 Y and 3 Np, and corners with 6 Li. Through its 6 Se, Np shares edges with 6 Li and 6 Y, and corners with 6 Li.", "The formation energy is relative to bcc Li, hcp Y (ferromagnetic in r²SCAN, unlike the real metal; the moments lower that metal by about 40 meV per Y atom), α-Np and trigonal Se.", "The magnetic order is undecided, since the lowest states are too close to rank with confidence.", "The gap depends on the order: in r²SCAN and on the same k-points, another state, with opposed spins and no net moment, has a gap that is 0.11 eV wider.", "The magnetic order is in doubt, since the runs that ranked the orders may have filled the orbitals differently.", "The band gap is indirect, from Γ to the zone-boundary point k = (0, 1, 0). Both edges of the gap belong to the majority spin. The least direct gap within one spin lies at the zone-boundary point k = (0, 1, 0). r²SCAN puts the filled 5f levels of neptunium too high and the empty ones too low, so the real gap may be much wider than r²SCAN's. Here k is in the reciprocal axes of the conventional cell."]}, "run_times": {"relaxation_and_ground_state": ["The learned potential PET-OMat, first guess at the structure, which DFT may not use (12 atoms): 14 s on 4 vCPUs (Intel Xeon).", "r²SCAN single point, 4 runs (12 atoms, spin-polarised): from 44 s (36 k-points, light settings) to 2.4 min (36 k-points) on 4 vCPUs (Intel Xeon), summing to 4.8 min.", "r²SCAN single point, 11 runs (spin-polarised): from 14 s (24 atoms, 18 k-points, light settings) to 6.8 min (24 atoms, 75 k-points) on 16 vCPUs, summing to 21 min.", "r²SCAN relaxation, 5 runs (spin-polarised): from 95 s (12 atoms, 80 k-points, 7 steps) to 3.9 min (24 atoms, 81 k-points, 4 steps) on 16 vCPUs (Intel Xeon), summing to 15 min.", "r²SCAN relaxation (24 atoms, 75 k-points, spin-polarised, 4 steps): 9.2 min on 32 vCPUs (Intel Xeon).", "r²SCAN relaxation, with its SCF unconverged (24 atoms, 24 k-points, spin-polarised, 2 steps): 2.5 min on 16 vCPUs (Intel Xeon).", "r²SCAN single point with band energies, 2 runs (12 atoms, 162 k-points, spin-polarised): 62 s (bands at 17 k-points) and 87 s (bands at 65 k-points) on 16 vCPUs (Intel Xeon).", "r²SCAN single point with band energies (12 atoms, 3×3×3 k-mesh, bands at 13 k-points, spin-polarised): 67 s on 4 vCPUs (Intel Xeon).", "r²SCAN+SOC single point with band energies, 2 runs (12 atoms, 3×3×3 k-mesh): 2.2 min (bands at 13 k-points) and 8.1 min (with a search for the band edges over many further k-points) on 16 vCPUs (Intel Xeon).", "Together these used 19 vCPU-hours."]}}